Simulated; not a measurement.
{"material": "amorphous Ga₂Hf₂O₇ on InGaAs₂", "family": "amorphous insulators on silicon, germanium and other cubic channels", "design": {"channel": "InGaAs2", "host": "Ga", "guest": "Hf", "share": 0.5, "nitrogen": 0}, "what": "band alignment of amorphous Ga₂Hf₂O₇ and InGaAs₂(001), as the mean of 10 stacks", "method": "A stack is periodic, with two abrupt interfaces on InGaAs₂(001), and has no native oxide, interlayer, hydrogen or fixed charge. Both of the channel's faces end in Ga and In. The insulator has just enough extra anions to take the electrons of the faces' cut bonds. The channel is an unstrained, ordered cell of eight atoms, and not a random alloy. The insulator was melted and quenched between the faces by the learned potential PET-MAD, with every mass set to 25 u, under restraints that keep the channel whole, its back bonds free of anions, the anions apart and the film unpolarised. Then r²SCAN relaxed it for up to about eight steps at one k-point, with the channel's inner planes held, and lined up the two sides by the potentials at their atoms. The insulator's edges are medians over 6 cells of the glass alone, which PET-MAD quenched and r²SCAN relaxed. They are from PBE0 with 1/ε∞ of exact exchange, in one snapshot of PET-MAD's zero-point and 300 K vibrations. The channel's edges are HSE06's at r²SCAN's lattice, with the valence edge raised as spin–orbit coupling raises r²SCAN's. The code is our DFT code, but for the channel's lattice and spin–orbit shift and the glass's ε∞, which are VASP's. The optical permittivity is from r²SCAN in VASP.", "check_against_measurements": {"summary": "This method failed its check, against internal photoemission from one group on 12 channels and photoemission from seven groups on silicon. Between channels, a change in the insulator's conduction edge over the channel's valence edge was 0.68 eV off (root mean square), where 0.5 was allowed and predicting no change gives 0.70. A change of insulator was 0.69 eV off for electrons, against 0.64, and 0.87 for holes, against 0.92. Without silica, both were about twice as far off as predicting no change. Against internal photoemission, the conduction edges of insulators other than silica lay 0.5 eV too low on silicon, on average, and 0.5 eV too high on germanium. Barriers for holes were 0.7 eV too high on average, and Al₂O₃'s and HfO₂'s on silicon 0.9 to 2.3 eV too high. Nine of the alloy channels weren't compared, SiGe among them. The channel's gap, which the barrier for electrons subtracts, is unchecked, as are the density, the permittivity and the bonds.", "properties": {}}, "caveats": ["The potential feels no long-range field, and it sets where the ions near the interface end up, and so the interface's dipole. Melting eight pairs again in r²SCAN moved their mean barriers by up to 0.7 eV, and the standard errors leave that out.", "A stack has a gap if r²SCAN gives it over 0.3 eV at its one k-point. The others are averaged in, and the mean is unsound if they are the majority.", "By our own rule, a cell is partly crystallised if its cations' strongest Bragg peak is over half a perfect crystal's. Glassy ones have 0.15 to 0.4 of it, and some lie between.", "The hybrid's gaps of these glasses can miss those of real films by about 2 eV either way. Silica's is 9.9 eV against a measured 8.9 (Afanas'ev and Stesmans, 2000)."], "against_photoemission": "This very pair wasn't compared. In the check's HfO₂ on InGaAs₂, the insulator's conduction edge over the channel's valence edge is within 0.1 eV of one group's measured value, and the barrier for holes is 0.55 eV above what follows from that group's gap of the insulator. This design may miss by another amount.", "percent_of_stacks_with_a_gap": 100.0, "channel_gap_ev": 0.52, "values": {"electron_barrier_ev": 2.146, "hole_barrier_ev": 2.93, "insulator_gap_ev": 5.597, "density_g_cm3": 7.171, "optical_permittivity": 3.766}, "standard_errors_of_sampling": {"electron_barrier_ev": 0.087, "hole_barrier_ev": 0.067, "insulator_gap_ev": 0.079, "density_g_cm3": 0.077, "optical_permittivity": 0.031}, "standard_deviation_between_stacks_ev": 0.183, "with_the_glass_edges_from": {"r2scan": {"electron_barrier_ev": 1.459, "hole_barrier_ev": 1.864}, "hse06": {"electron_barrier_ev": 1.821, "hole_barrier_ev": 2.603}, "dielectric_dependent_pbe0_at_rest": {"electron_barrier_ev": 2.222, "hole_barrier_ev": 3.113}}, "partly_crystallised_but_counted_with_the_rest": {"stacks": "0 of 10", "cells_of_the_glass": "0 of 6"}, "definitions": "The barrier for holes is the channel's valence edge less the insulator's, and that for electrons is the insulator's conduction edge less the channel's. By our own rule, the glass's valence edge passes over one filled level for every 20 anions, which in oxides usually puts it 0.2 to 0.7 eV under the highest, and with nitrogen can put it further. Its conduction edge passes over up to as many empty levels that are spread over fewer than ten atoms.", "run_times": ["r²SCAN and HSE06 on the channel's crystal in our DFT code (8 atoms): 279 s on 16 vCPUs (AMD EPYC).", "melt, quench and vibrations of the glass with PET-MAD, 6 runs (110 atoms): 1,076 to 1,685 s each on 4 vCPUs (Intel Xeon).", "r²SCAN relaxation of the glass in our DFT code, 6 runs (110 atoms): 216 to 539 s each on 16 vCPUs (AMD EPYC).", "levels of the glass in our DFT code, once with HSE06 and twice with dielectric-dependent PBE0, 6 runs (110 atoms): 463 to 854 s each on 16 vCPUs (AMD EPYC, Intel Xeon).", "melt and quench of the insulator on the channel with PET-MAD, 10 runs (254 atoms): 666 to 1,337 s each on 16 vCPUs (AMD EPYC, Intel Xeon).", "r²SCAN relaxation of the stack in our DFT code, 10 runs (254 atoms): 360 to 1,750 s each on 16 vCPUs (AMD EPYC, Intel Xeon)."]}